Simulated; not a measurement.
{"formula": "Ca3Al3NbSi2O14", "space_group": "P321", "property": "point defect", "of": {"defect": "O vacancy", "site": ["O", "2d", "1/3", "2/3", 0.7812]}, "method": {"name": "HSE06 supercell at one k-point, with the atoms held where r²SCAN left them after a search in PBEsol, and corrected for its size", "program": "VASP 6.6.1, with our DFT code for the band gap and the permittivities, and pydefect 0.10.1 for the correction", "known_error": "Seven anion vacancies' levels were 0.5 eV from measured ones on average."}, "notes": ["Only the nearest neighbours are listed, so longer bonds may be left out.", "In such a compound of Nb, HSE06's gap may be too wide as well as too narrow, and the levels' depths err with it.", "The remaining notes are on the crystal's structure and ground state.", "In a wide-gap oxide of Ti, V, Nb, Ta, Mo or W, the gap in r²SCAN is typically 0 to 15% below the measured edge of absorption, by our tests."], "caution": "Some of these results are doubtful; see the notes after them.", "values": {"host_band_gap_eV": 5.59, "stable_charges": [2, 0], "further_charges_may_be_stable": true, "transition_levels": [{"charges": "+2/0", "above_valence_band_eV": 3.98, "below_conduction_band_eV": 1.61}]}, "structure": {"cell": {"a": 8.011, "c": 4.911}, "sites": [["Ca", "3e", 0.4232, 0, 0], ["Al", "3f", 0.7435, 0, 0.5], ["Nb", "1a", 0, 0, 0], ["Si", "2d", "1/3", "2/3", 0.4558], ["O", "2d", "1/3", "2/3", 0.7812], ["O", "6g", 0.0905, 0.2269, 0.7579], ["O", "6g", 0.155, 0.6835, 0.3197]], "relaxed_in": "r²SCAN", "starting_structure": "a calculated one from the Materials Cloud three-dimensional crystals database, as copied in the data set Massive Atomic Diversity"}, "ground_state": {"method": "r²SCAN", "program": "our DFT code", "energy_above_hull_meV_per_atom": 17, "magnetic_order": "none"}, "notes_on_the_results": {"notes": ["Charges from +2 to 0 were calculated, in a supercell of 69 atoms whose images lie 9.4 Å apart. There, at one mean-value k-point, away from Γ, VASP relaxed eight defect structures with PBEsol, and then, with r²SCAN, the best at each charge that the defect held. A relaxation stops, often at its first step in the second functional, once it is predicted to gain under 4 meV more in the first or 8 meV in the second, and that gain is counted. One that runs out of steps may have up to 50 meV left. The size correction (after Kumagai and Oba) uses a static permittivity of 14.0 to 17.0 by axis. Of three sites it is on the one that is lowest at a charge of +2, by 0.76 and 1.25 eV in PBEsol. Its other charges were started only there, and on another site its levels may differ.", "VASP then ran HSE06 on three of the defect's structures and on the perfect cell, with the atoms held. Those are the states that were stable in r²SCAN or might become so, and the hybrid hasn't tested any other charge. The valence-band top is the perfect cell's highest level, moved by r²SCAN's step from its k-point to the true top, and the gap of 5.6 eV is HSE06's by our DFT code.", "As the Fermi level rises through the gap, the defect's charge goes from +2 to 0. (+2/0) lies 3.98 eV above the valence-band top and 1.61 eV below the conduction-band bottom. It takes more than one electron at once (negative U), and there the charge +1 lies 0.58 eV higher. No negative state was found to be stable in the gap.", "Counting from the valence-band top, the study from r²SCAN's energies, in the same gap, has (+2/0) at 3.91 eV.", "At a charge of +2, one Si atom nearby moves 1.3 Å away from the site, and then has 4 O at 1.60 to 1.70 Å. At a charge of 0, its nearest Si (at first 1.60 Å away) moves about 0.15 Å inwards.", "No run was made at a negative charge, since the search stops where PBEsol shows no level of the defect's own for more electrons, so such a state isn't ruled out."]}, "run_times": {"this_property": ["Our DFT code, r²SCAN single point (23 atoms, 36 k-points): 12 s on 4 vCPUs (AMD EPYC).", "Our DFT code, HSE06 single point with band energies (23 atoms, 36 k-points, bands at 5 k-points): 79 s on 16 vCPUs (AMD EPYC).", "Our DFT code, r²SCAN single point with band energies (23 atoms, 72 k-points, bands at 4 k-points): 16 s on 4 vCPUs (AMD EPYC).", "Our DFT code, r²SCAN DFPT Γ-point phonons, permittivity and Born charges with their ground state (23 atoms, 36 k-points, further k-points of its own for the field's response): 42 s on 16 vCPUs (AMD EPYC).", "pydefect, finite-size charge corrections, 10 runs: 2 to 3 s each on 4 vCPUs (AMD EPYC), summing to 26 s.", "Its runs, timed or not, include those on the perfect crystal, and the semilocal search for the defect's structures."]}}